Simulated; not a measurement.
{"formula": "Ce6Pt11In14", "space_group": "C2/m", "property": "Bader charges", "method": {"name": "r²SCAN, with Bader's analysis of the density", "program": "our DFT code", "known_error": "In our tests on over 100 crystals, our DFT code's and VASP's mean charges of an element differed by 0.01 e in the median, and by about 0.3 e at most, in perchlorates, where our DFT code's match a calculation with all the electrons."}, "notes": ["Sites are numbered by element in the order of the structure's list, and are given only where an element's atoms differ by 0.05 e or more.", "A Bader charge is not an oxidation state: in a salt it's usually smaller, and in an alloy it also counts how the atoms share the space.", "Our own script averages the atoms' charges, and gives any maximum of the density on a bond between two like atoms of a non-metal or metalloid to those atoms.", "Electrons between the atoms, as in an electride, count as an atom's unless the density has a maximum there.", "The values leave out spin–orbit coupling.", "The remaining notes are on the crystal's structure and ground state.", "r²SCAN leaves the 4f electron of trivalent Ce at the Fermi level, which can make an insulator a metal. A partly filled 4f shell has several states in r²SCAN, and a calculation can end in one that is up to 0.1 eV per atom above the lowest.", "r²SCAN can give a metal moments that are too large, or that the real one lacks, and can choose the wrong order."], "caution": "The crystal's structure or ground state is in some doubt; see the notes after the results.", "structure": {"cell": {"a": 22.842, "b": 4.454, "c": 15.211, "beta": 119.5}, "sites": [["Ce", "4i", 0.1197, 0, 0.858], ["Ce", "4i", 0.1379, 0, 0.1311], ["Ce", "4i", 0.3692, 0, 0.6837], ["Pt", "2a", 0, 0, 0], ["Pt", "4i", 0.0264, 0, 0.2003], ["Pt", "4i", 0.0612, 0, 0.4044], ["Pt", "4i", 0.2409, 0, 0.3556], ["Pt", "4i", 0.3234, 0, 0.9603], ["Pt", "4i", 0.3593, 0, 0.2808], ["In", "4i", 0.0651, 0, 0.6005], ["In", "4i", 0.2035, 0, 0.5064], ["In", "4i", 0.2314, 0, 0.7452], ["In", "4i", 0.2615, 0, 0.0812], ["In", "4i", 0.3827, 0, 0.4742], ["In", "4i", 0.4648, 0, 0.0711], ["In", "4i", 0.4861, 0, 0.3025]], "relaxed_in": "r²SCAN", "starting_structure": "a calculated one from the Open Quantum Materials Database"}, "values": {"mean_charges_e": {"Ce": 1.49, "Pt": -1.35, "In": 0.43}, "charges_of_unlike_sites_e": {"Ce1": 1.51, "Ce2": 1.46, "Ce3": 1.49, "Pt1": -1.08, "Pt2": -1.18, "Pt3": -1.27, "Pt4": -1.47, "Pt5": -1.62, "Pt6": -1.37, "In1": 0.5, "In2": 0.38, "In3": 0.45, "In4": 0.26, "In5": 0.48, "In6": 0.48, "In7": 0.44}, "mean_basin_volumes_Å3": {"Ce": 21.1, "Pt": 25.0, "In": 19.4}}, "ground_state": {"method": "r²SCAN", "program": "our DFT code", "energy_above_hull_meV_per_atom": 40, "magnetic_order": "ferromagnetic", "kind_of_order_is_decided_in_this_method": false}, "notes_on_the_results": {"notes": ["The remaining notes are on the crystal's structure and ground state.", "The magnetic order is undecided, since the lowest states are too close to rank with confidence."]}, "run_times": {"this_property": ["Our DFT code, r²SCAN single point with Bader charges, with its SCF unconverged (31 atoms, 192 k-points, spin-polarised): 21 min on 16 vCPUs (AMD EPYC).", "Our DFT code, r²SCAN single point with Bader charges (31 atoms, 192 k-points, spin-polarised): 70 min on 32 vCPUs (Intel Xeon).", "Together these used 43 vCPU-hours."]}}